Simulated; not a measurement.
{"formula": "Ca2Ag3Al", "space_group": "P6_3/mmc", "property": "plasma frequency and Fermi velocity", "method": {"name": "r²SCAN", "program": "The DFT code and BoltzTraP2 26.3.1", "known_error": "In our tests on 28 metals, its plasma frequencies missed the measured ones by 13% in the median and were mostly too high, most of all in the magnets Fe and FeSn, at 1.7 and 2.6 times the measured."}, "notes": ["BoltzTraP2 interpolated the bands from 448 irreducible k-points. The sums over the Fermi surface are at 300 K, without spin–orbit coupling. The plasma frequency is Drude's, unscreened. All electrons are taken to have one mean free path λ, which isn't calculated. Correlations that make electrons heavier are left out."], "values": {"plasma_frequency_eV": 3.63, "rms_fermi_velocity_1e5_m_per_s": 5.07, "resistivity_times_mean_free_path_1e-16_ohm_m2": 22.1, "lowest_plasma_frequency_eV": 3.23, "highest_plasma_frequency_eV": 4.33, "resistivity_times_mean_free_path_along_best_axis_1e-16_ohm_m2": 16.4, "resistivity_times_mean_free_path_along_worst_axis_1e-16_ohm_m2": 26.7}, "structure": {"cell": {"a": 5.776, "c": 8.924}, "sites": [["Ca", "4f", "1/3", "2/3", 0.0564], ["Ag", "6h", 0.8327, 0.6654, 0.25], ["Al", "2a", 0, 0, 0]], "relaxed_in": "r²SCAN", "starting_structure": "a calculated one from the Alexandria database"}, "ground_state": {"method": "r²SCAN", "program": "dft", "energy_above_hull_meV_per_atom": 0, "magnetic_order": "none"}, "notes_on_the_results": {"notes": ["The plasma frequency is 3.23 eV in the ab plane and 4.33 along c, with a root mean square of 3.63. On their own k-mesh, these sums have 0.42 states per eV and atom at the Fermi level.", "The resistivity times λ is 26.7 × 10⁻¹⁶ Ω m² in the ab plane and 16.4 along c, with a harmonic mean of 22.1."]}, "run_times": {"this_property": ["r²SCAN single point with band energies (12 atoms, 245 k-points, bands at 40 k-points): 19 s on 4 vCPUs (AMD EPYC).", "r²SCAN single point with band energies, 6 runs (12 atoms, 245 k-points): from 11 s (bands at 95 k-points) to 20 s (bands at 448 k-points) on 16 vCPUs (AMD EPYC), summing to 98 s.", "BoltzTraP2, band interpolation and Boltzmann transport, 4 runs (12 atoms, 6 bands): from 6 s (40 irreducible k-points) to 8 s (95 irreducible k-points) on 4 vCPUs (AMD EPYC), summing to 28 s.", "Together these used 29 vCPU-minutes."]}}